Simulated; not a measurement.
{"subject": "Segregation of O to the coincidence interface of Cu(111) with Mo(110)", "series": ["Guests at the coincidence interface of Cu(111) with Mo(110), in which the guest changes", "O at the interfaces of Cu (fcc), in which the other material or the faces that meet changes"], "method": "Plane-wave PAW r²SCAN, at a cutoff of 540 eV, with no spin–orbit coupling, zero-point energy or entropy. The periodic cell has 184 sites and one guest for every 1.11 nm² of the interface, 8.8 Å from its images. Its size is fixed, and its second interface, whose atoms are held, is 12.6 Å away across the Cu. The learned potential PET-MAD proposed forms at the interface from 72 starts. r²SCAN relaxed 11 of those forms, mostly the likeliest to be lowest. The perfect crystal, in a cell of 108 sites, was searched likewise. The starts had the guest both on sites and in holes, and an atom that it replaces goes to the perfect crystal. A guest beside a vacancy wasn't tried, and a large one may lie lower there. Nor was it tried on the sites of the Mo or inside that, where it may lie lower. Relaxations ran to 0.015 eV/Å, looser than the program's default, on 3 k-points with a Gaussian smearing of 0.25 eV. Each energy is a single point on 24 k-points, at a smearing of 0.15 eV, with a search for lower electronic states, extrapolated to no smearing. In those the program solves a few k-points and interpolates to the rest, which isn't its default, and the search's trials take a coarser mesh. The other cells' meshes are about as dense. The other methods are such single points on r²SCAN's lowest structures, scaled to their own volume of Cu: PBEsol (510 eV, lengths × 0.9964) and RPBE (510 eV, lengths × 1.0269). Neighbours are an element's atoms up to 1.25 times as far as its nearest. A segregation energy is a form's energy less that of the guest's lowest form in the perfect crystal, so a negative one means that the interface binds it. Whether the guest would dissolve or precipitate isn't tested.", "known_errors": "In our tests on 6 cases at interfaces, twice the area moved the lowest segregation energy by 0.04 eV on average (8% of the mean size, and at most 0.11 eV), and the change in the work of separation by 0.07 eV on average (8% of the mean size, and at most 0.18 eV). Harder searches on other potentials found a form over 0.05 eV lower, in the bulk or at the interface, in none of 20 random cases, and on the faces in 4 of 20. None of those tests had a compound wire or SiO2. ", "lab_check": "Too few measurements could be compared to pass or fail our segregation energies at interfaces. Against the only one, a loosely measured enthalpy at Al's interface with Al₂O₃, r²SCAN bound the guest too weakly, by 57% of the measured size.", "clean_interface": {"method": "r²SCAN", "surface_cells_of_wire_and_partner": [10, 8], "angle_between_their_shortest_lattice_vectors_deg": 5.3, "wire_strain_percent": 0, "partner_principal_strains_percent": [0.3, -1.7], "wire_thickness_A": 12.6, "partner_thickness_A": 9.0, "wire_atoms_in_a_full_layer": 20, "wire_atoms_added_at_the_interface": 0, "wires_outer_layers": [{"atoms": 20, "spacing_from_the_partners_first_layer_A": 2.26}], "pairs_across_the_interface": {"Cu-Mo": {"shortest_A": 2.63, "within_3.43_A": {"pairs_per_nm2": 54.2, "mean_A": 2.83}}}, "work_of_separation_J_m2": 3.59, "work_of_parting_one_layer_within_the_wire_J_m2": 3.09, "found_by": "learned potentials' searches over translations and the number of the wire's atoms, with the lowest forms relaxed in r²SCAN. The orientation and termination were chosen, and the interface was kept sharp."}, "in_the_perfect_crystal": [{"form": "interstitial", "r²SCAN": {"nearest_site_of_the_clean_cell_A": 1.79, "guest_to_neighbours_A": {"Cu": [1.96, 1.96, 1.96, 1.96, 1.97, 1.97]}, "guest_Voronoi_volume_A3": 7.6, "largest_move_of_the_host_A": 0.18, "guest_Bader_charge_e": -1.17}}, {"form": "in place of Cu", "r²SCAN": {"site_without_the_guest": {"neighbours": "12 Cu at a mean 2.53 Å", "Voronoi_volume_A3": 11.4}, "guest_off_that_site_A": 0.98, "guest_to_neighbours_A": {"Cu": [2.0, 2.0, 2.0, 2.01]}, "guest_Voronoi_volume_A3": 10.8, "largest_move_of_the_host_A": 0.07, "guest_Bader_charge_e": -1.06, "above_the_lowest_eV": 0.28}}], "at_the_interface": [{"form": "interstitial, on the plane", "such_places_per_nm2": 1.81, "r²SCAN": {"nearest_site_of_the_clean_cell_A": 1.82, "guest_to_neighbours_A": {"Cu": [2.02, 2.03, 2.14], "Mo": [2.02, 2.08, 2.09]}, "guest_Voronoi_volume_A3": 8.9, "largest_move_of_the_host_A": 0.32, "guest_Bader_charge_e": -1.22, "segregation_energy_eV": -1.61}}, {"form": "interstitial, 0.3 Å from the plane, towards the Mo", "such_places_per_nm2": 3.61, "r²SCAN": {"nearest_site_of_the_clean_cell_A": 1.79, "guest_to_neighbours_A": {"Mo": [2.03, 2.03, 2.33, 2.34], "Cu": [2.04, 2.05]}, "guest_Voronoi_volume_A3": 9.5, "largest_move_of_the_host_A": 0.26, "guest_Bader_charge_e": -1.22, "segregation_energy_eV": -1.6}}, {"form": "interstitial, on the plane", "such_places_per_nm2": 3.61, "r²SCAN": {"nearest_site_of_the_clean_cell_A": 1.73, "guest_to_neighbours_A": {"Cu": [1.95, 2.15, 2.17], "Mo": [2.02, 2.06, 2.09]}, "guest_Voronoi_volume_A3": 9.0, "largest_move_of_the_host_A": 0.27, "guest_Bader_charge_e": -1.22, "segregation_energy_eV": -1.6}}, {"form": "interstitial, on the plane", "such_places_per_nm2": 1.81, "r²SCAN": {"nearest_site_of_the_clean_cell_A": 1.85, "guest_to_neighbours_A": {"Mo": [2.02, 2.08, 2.09], "Cu": [2.04, 2.05, 2.13]}, "guest_Voronoi_volume_A3": 8.9, "largest_move_of_the_host_A": 0.26, "guest_Bader_charge_e": -1.23, "segregation_energy_eV": -1.6}}, {"form": "off its site, on the plane, with one Cu site left empty 1.5 Å away", "such_places_per_nm2": 3.61, "r²SCAN": {"site_without_the_guest": {"neighbours": "9 Cu at a mean 2.53 Å and 2 Mo at a mean 2.66 Å", "Voronoi_volume_A3": 12.2}, "guest_off_that_site_A": 1.52, "guest_to_neighbours_A": {"Mo": [2.01, 2.08, 2.12], "Cu": [2.08, 2.12]}, "guest_Voronoi_volume_A3": 11.4, "largest_move_of_the_host_A": 0.27, "guest_Bader_charge_e": -1.17, "segregation_energy_eV": -1.58}}, {"form": "interstitial, 0.3 Å from the plane, towards the Mo", "such_places_per_nm2": 3.61, "r²SCAN": {"nearest_site_of_the_clean_cell_A": 1.73, "guest_to_neighbours_A": {"Cu": [2.02, 2.1], "Mo": [2.03, 2.04, 2.28, 2.39]}, "guest_Voronoi_volume_A3": 9.5, "largest_move_of_the_host_A": 0.3, "guest_Bader_charge_e": -1.22, "segregation_energy_eV": -1.58}}], "lowest_form": {"segregation_energy_eV": {"r²SCAN": -1.61, "PBEsol": -1.69, "RPBE": -1.66}, "agreement": "The methods agree on the sign. In r²SCAN, PBEsol and RPBE the interface binds the guest. They span 0.08 eV, or 5% of the largest."}, "cohesion": {"method": "The cell is parted between its two materials by 13 Å of vacuum, with a dipole correction, and relaxed. The change in the work of separation is the guest's energy on the faces less that in its lowest form at the interface (Rice and Wang's measure), so a positive one strengthens it and a negative one embrittles it. This is ideal brittle parting, with no plasticity, and it matters only as far as the guest gathers there. r²SCAN relaxed 3 of the potential's forms on the faces. The two materials stay joined at the cell's second interface.", "lab_check": "This sort missed its lab check, of the sign of a guest's effect on adhesion. With the guest in the lowest form that counted on either face, r²SCAN (in some cases r²SCAN+rVV10) had the right sign in 12 of 13 cases where it lowers a measured adhesion, and in 6 of 11 where it raises one (3 of 11 before we found values on oxides' faces unsound, and stopped counting them). With the guest kept on the wire's face those were 9 of 13 and 9 of 11. Most of the measurements are loose, and a bare face can be far more reactive than a real one.", "doubts": ["Some of these results are doubtful; see the notes after them."], "with_the_guest_on_the_face_of_the_wire": {"form": "added, 1.1 Å beyond the outermost plane of the face of Cu", "r²SCAN": {"guest_to_neighbours_A": {"Cu": [1.87, 1.87, 1.87]}, "largest_move_of_the_host_A": 0.14, "guest_Bader_charge_e": -1.01, "change_in_work_function_eV": 0.19, "segregation_energy_eV": -1.89}, "change_in_work_of_separation_eV_per_guest": {"r²SCAN": -0.28, "PBEsol": -0.34, "RPBE": -0.18}, "at_this_coverage": {"r²SCAN": {"J_m2": -0.04, "percent_of_the_clean_work": -1.1}}, "agreement": "The methods agree on the sign. In r²SCAN, PBEsol and RPBE it lowers the work of this parting, which isn't the easiest. They span 0.16 eV, or 47% of the largest."}, "with_the_guest_on_the_face_of_the_other_material": {"form": "added, 1.2 Å beyond the outermost plane of the face of Mo", "r²SCAN": {"guest_to_neighbours_A": {"Mo": [2.03, 2.03, 2.05]}, "largest_move_of_the_host_A": 0.11, "guest_Bader_charge_e": -1.13, "change_in_work_function_eV": 0.02, "segregation_energy_eV": -4.32}, "change_in_work_of_separation_eV_per_guest": {"r²SCAN": -2.71, "PBEsol": -2.8, "RPBE": -2.58}, "at_this_coverage": {"r²SCAN": {"J_m2": -0.39, "percent_of_the_clean_work": -10.9}}, "agreement": "The methods agree on the sign. In r²SCAN, PBEsol and RPBE it lowers the work of separation of the interface. They span 0.22 eV, or 8% of the largest."}, "notes_on_the_results": {"doubts": ["The clean Cu parts more easily within itself, so this isn't where the joint would break, and its own atoms may also gain by staying on the other face."]}}, "structure": {"about": "The lowest form at the interface, relaxed in r²SCAN, in Å, from the guest outwards. The interface is normal to z.", "cell": [[0.0, 8.758, 0.0], [-12.641, 0.0, 0.0], [0.0, 0.836, 21.565]], "atoms": "O 0.00 0.00 0.00; Cu 1.37 0.66 -1.33; Mo 0.00 1.63 1.21; Cu -1.39 0.67 -1.32; Mo -1.65 -0.66 1.09; Mo 1.65 -0.66 1.09; Cu -0.01 -1.68 -1.32; Cu -0.01 2.89 -1.15; Mo 0.00 -2.94 1.09; Cu 2.53 -1.69 -1.27; Cu -2.55 -1.68 -1.26; Mo 0.00 -0.64 3.32; Cu -0.01 1.23 -3.30; Cu 1.27 -0.98 -3.32; Cu -1.29 -0.97 -3.32; Mo -3.18 1.56 1.07; Mo 3.19 1.57 1.07; Cu 2.54 2.72 -1.22; Cu -2.57 2.74 -1.22; Mo 1.58 1.57 3.31; Mo -1.59 1.56 3.31; Cu 3.79 0.36 -1.24; Cu -3.82 0.38 -1.25; Cu -1.31 -3.76 -1.19; Cu 1.29 -3.77 -1.19; Mo -1.58 3.72 1.08; Mo 1.59 3.72 1.08; Mo -3.16 -2.79 1.05; Mo 3.17 -2.78 1.05; Cu 2.57 1.18 -3.33; Cu -2.59 1.18 -3.33; Cu -0.01 -3.18 -3.29; Mo 1.58 -2.81 3.29; Mo -1.59 -2.81 3.29; Mo 3.16 -0.61 3.30; Mo -3.17 -0.61 3.30; Cu 1.27 3.39 -3.27; Cu -1.29 3.39 -3.27; Mo -4.73 -0.59 1.07; Mo 4.74 -0.58 1.07; Mo 0.00 3.77 3.34; Cu 3.81 -1.07 -3.32; Cu -3.83 -1.06 -3.32; Cu 2.54 -3.21 -3.30; Cu -2.56 -3.21 -3.30; Cu -0.01 -0.28 -5.35; Cu 5.03 -1.93 -1.19; Cu -5.06 -1.92 -1.20; Cu 3.79 -4.01 -1.24; Cu -3.81 -3.99 -1.25; Cu 5.04 2.45 -1.20; Cu -5.06 2.45 -1.20; Mo -0.01 1.56 5.54; Mo 1.58 -0.62 5.54; Mo -1.59 -0.62 5.54; Cu 1.26 1.90 -5.35; Cu -1.28 1.90 -5.35; Mo 3.16 3.78 3.29; Mo -3.17 3.77 3.29; Cu 2.53 -0.30 -5.37; Cu -2.55 -0.30 -5.37; Mo 4.74 1.61 3.29; Mo -4.74 1.60 3.29; Cu 1.26 -2.48 -5.34; Cu -1.28 -2.48 -5.34; Cu 3.82 3.32 -3.31; Cu -3.84 3.32 -3.31; Cu 5.07 1.09 -3.30; Mo -4.74 3.80 1.05; Cu -5.10 1.10 -3.31; Mo 4.75 3.80 1.06; Mo -0.01 -2.81 5.54; Mo 4.74 -2.78 3.28; Mo -4.75 -2.78 3.28; Cu 6.31 0.21 -1.15; Mo 3.16 1.60 5.54; Mo -3.17 1.59 5.54; Mo -6.32 1.64 1.07; Cu -0.01 4.09 -5.32; Cu 3.80 1.87 -5.38; Cu -3.82 1.87 -5.38; Mo 1.58 3.76 5.54; Cu 5.07 -3.28 -3.30; Mo -1.59 3.76 5.54; Cu -5.09 -3.28 -3.31; Mo 3.15 -2.79 5.53; Mo -3.17 -2.79 5.53; Mo -6.32 -2.76 1.07; Cu 3.79 -2.51 -5.37; Cu -3.81 -2.51 -5.37; Mo 6.32 -0.57 3.28; Cu 2.52 4.07 -5.35; Cu -2.55 4.07 -5.35; Cu 6.31 -1.11 -3.29; Mo 4.73 -0.57 5.52; Mo -4.74 -0.58 5.53; Cu 5.05 -0.33 -5.38; Cu -5.08 -0.33 -5.38; Cu 1.25 0.45 -7.40; Cu -1.27 0.45 -7.40; Cu -0.01 -1.74 -7.40; Cu 6.31 -4.16 -1.17; Mo -0.01 -0.66 7.75; Cu 6.31 3.27 -3.29; Cu -0.01 2.64 -7.39; Cu 2.51 -1.76 -7.41; Cu -2.54 -1.76 -7.41; Mo 1.57 1.55 7.76; Mo -1.59 1.55 7.76; Mo 6.32 3.81 3.28; Mo 4.73 3.80 5.52; Mo -4.74 3.80 5.52; Cu 2.51 2.62 -7.41; Cu -2.54 2.63 -7.41; Cu 3.78 0.41 -7.43; Cu -3.81 0.42 -7.43; Mo 3.15 -0.59 7.76; Mo -3.17 -0.59 7.76; Mo 1.57 -2.83 7.76; Mo -1.59 -2.83 7.76; Cu 5.06 4.05 -5.38; Cu -5.08 4.05 -5.38; Cu 1.24 -3.94 -7.39; Cu -1.27 -3.94 -7.39; Cu 6.31 1.86 -5.39; Mo 6.32 1.62 5.52; Mo -0.01 3.72 7.75; Cu 6.31 -2.52 -5.38; Mo 6.31 -2.75 5.52; Cu 5.04 -1.79 -7.45; Cu -5.07 -1.79 -7.45; Mo 3.15 3.78 7.76; Mo -3.17 3.78 7.76; Mo 4.73 1.64 7.73; Mo -4.75 1.64 7.73; Cu 3.78 -3.97 -7.43; Cu -3.80 -3.97 -7.43; Cu 5.04 2.59 -7.45; Cu -5.07 2.59 -7.45; Mo 4.73 -2.74 7.73; Mo -4.75 -2.74 7.73; Cu -0.01 1.23 -9.47; Cu 1.23 -0.97 -9.46; Cu -1.26 -0.97 -9.46; Cu 6.31 0.39 -7.45; Cu 2.49 1.18 -9.46; Cu -2.52 1.18 -9.46; Cu -0.01 -3.15 -9.47; Mo 6.31 -0.54 7.72; Cu -0.01 0.75 9.98; Cu 1.23 3.41 -9.46; Cu -1.26 3.41 -9.46; Cu 1.26 -1.49 10.01; Cu -1.29 -1.49 10.01; Cu 3.76 -1.07 -9.48; Cu -3.79 -1.07 -9.48; Cu 2.49 -3.20 -9.45; Cu -2.52 -3.20 -9.45; Cu 2.52 0.58 10.06; Cu -2.54 0.58 10.06; Cu 1.26 2.89 10.01; Cu -1.29 2.89 10.01; Cu 6.31 -3.99 -7.46; Cu -0.01 -3.63 9.98; Mo 6.31 3.84 7.72; Cu 3.76 3.31 -9.48; Cu -3.79 3.31 -9.48; Cu 5.04 1.08 -9.51; Cu -5.07 1.08 -9.51; Cu 3.77 -1.77 10.04; Cu -3.79 -1.77 10.04; Cu 3.77 2.61 10.04; Cu 2.52 -3.80 10.06; Cu -3.79 2.61 10.04; Cu -2.54 -3.80 10.06; Cu 5.03 0.28 9.97; Cu -5.05 0.28 9.97; Cu 5.04 -3.30 -9.51; Cu -5.06 -3.30 -9.51; Cu 6.31 -1.13 -9.52; Cu 6.31 3.25 -9.52; Cu 6.31 -1.96 9.94; Cu 6.31 2.42 9.94; Cu 5.03 4.66 9.97; Cu -5.05 4.66 9.97"}, "run_times": ["relaxations with the learned potential PET-MAD, which propose the guest's sites, 4 runs (108 to 184 atoms): 90 to 377 s each on 16 vCPUs (AMD EPYC, Intel Xeon).", "r²SCAN relaxation, 4 runs (108 to 109 atoms): 102 to 119 s each on 8 vCPUs (AMD EPYC).", "r²SCAN single point, with a search for lower electronic states, in the DFT code, 3 runs (108 to 109 atoms): 39 to 44 s each on one H200.", "PBEsol stresses of the perfect crystal, for its lattice, in the DFT code (1 atoms): 4 s on 16 vCPUs (AMD EPYC).", "PBEsol single point, with a search for lower electronic states, in the DFT code, 2 runs (108 to 109 atoms): 24 to 27 s each on one H200.", "RPBE stresses of the perfect crystal, for its lattice, in the DFT code (1 atoms): 5 s on 16 vCPUs (AMD EPYC).", "RPBE single point, with a search for lower electronic states, in the DFT code, 2 runs (108 to 109 atoms): 30 s each on one H200.", "r²SCAN relaxation, 16 runs (184 to 185 atoms): 299 to 2,413 s each on 16 vCPUs (AMD EPYC, Intel Xeon, Intel Xeon 6975P-C).", "r²SCAN single point, with a search for lower electronic states, in the DFT code, 8 runs (184 to 185 atoms): 752 to 1,295 s each on 32 vCPUs (AMD EPYC, Intel Xeon).", "PBEsol single point, with a search for lower electronic states, in the DFT code, 2 runs (184 to 185 atoms): 495 to 589 s each on 32 vCPUs (AMD EPYC, Intel Xeon).", "RPBE single point, with a search for lower electronic states, in the DFT code, 2 runs (184 to 185 atoms): 504 to 1,159 s each on 32 vCPUs (AMD EPYC, Intel Xeon).", "r²SCAN relaxation, 2 runs (184 to 185 atoms): 15 to 17 s each on one H100.", "r²SCAN single point, with a search for lower electronic states, in the DFT code, 2 runs (185 atoms): 96 to 98 s each on one H100.", "PBEsol single point, with a search for lower electronic states, in the DFT code, 3 runs (184 to 185 atoms): 44 to 71 s each on one H100.", "RPBE single point, with a search for lower electronic states, in the DFT code, 3 runs (184 to 185 atoms): 48 to 51 s each on one H100."]}